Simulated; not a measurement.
{"series": "Capture at the levels of v_B in zinc-blende BAs", "what_changes": "the charge", "about": "These values are gathered from the members' own records, and the series may have further members that aren't given here. A pair of members is compared in the methods that have both. The methods disagree on it if two put it in opposite orders, each by more than any stated margin, and it's otherwise too close to tell if one is within that margin. Signs are counted likewise. A percentage is null where the mean size is within the margin. Agreement between methods doesn't show that they're right.", "quantities": [{"quantity": "the level above the valence band, in eV", "methods_and_checks": ["DFT, in supercells of 120 to 224 sites, with the screened hybrid HSE06, r²SCAN with 1/ε∞ of exact exchange (DD-r²SCAN), the middle-range hybrid HISS and plain r²SCAN. Each has its own band edges and its own curves, along the line between the two charges' minima. A small v is a vacancy. HSE06's levels passed their lab check, missing 55 measured ones, mostly in Si, Ge and GaN, by 0.13 eV on average (10% of the gap), while HISS's and r²SCAN's failed it. HSE06's differences within a host missed by 0.14 eV, nearly their own mean size, its only three in oxides were about 0.4 eV too shallow, and no gate oxide or silicon nitride was checked."], "members": [{"member": "(0/-1)", "note": "Its own record has further notes.", "HSE06": 0.73, "DD-r²SCAN": 0.71, "HISS": 0.97, "r²SCAN": 0.43}, {"member": "(-1/-2)", "note": "Its own record has further notes.", "HSE06": 1.15, "DD-r²SCAN": 1.15, "HISS": 1.34, "r²SCAN": 0.89}, {"member": "(-2/-3)", "note": "Its own record has further notes.", "HSE06": 1.54, "DD-r²SCAN": 1.54, "HISS": 1.76, "r²SCAN": 1.31}], "agreement": {"margin": 0.03, "all methods": {"on_each_member's_sign": {"disagree": 0}, "on_each_pair's_order": {"disagree": 0}}, "DD-r²SCAN against HSE06": {"on_each_member's_sign": {"disagree": 0}, "on_each_pair's_order": {"disagree": 0}, "mean_difference": -0.00667, "mean_absolute_difference_as_percent_of_the_mean_size": 0.6, "mean_absolute_difference_in_changes_between_members_as_percent_of_their_mean_size": 2.5}, "HISS against HSE06": {"on_each_member's_sign": {"disagree": 0}, "on_each_pair's_order": {"disagree": 0}, "mean_difference": 0.217, "mean_absolute_difference_as_percent_of_the_mean_size": 19.0, "mean_absolute_difference_in_changes_between_members_as_percent_of_their_mean_size": 6.2}, "r²SCAN against HSE06": {"on_each_member's_sign": {"disagree": 0}, "on_each_pair's_order": {"disagree": 0}, "mean_difference": -0.263, "mean_absolute_difference_as_percent_of_the_mean_size": 23.1, "mean_absolute_difference_in_changes_between_members_as_percent_of_their_mean_size": 8.6}}}, {"quantity": "the mean of the two charges' relaxation energies, in eV", "methods_and_checks": ["DFT, in supercells of 120 to 224 sites, with the screened hybrid HSE06, r²SCAN with 1/ε∞ of exact exchange (DD-r²SCAN), the middle-range hybrid HISS and plain r²SCAN. Each has its own band edges and its own curves, along the line between the two charges' minima. A small v is a vacancy. These missed their lab check: 20 in HSE06, mostly in GaN, were too large by 0.17 eV on average (53% of their mean), as an offset and not a factor, though changes within a host were good to 28%."], "members": [{"member": "(0/-1)", "note": "Its own record has further notes.", "HSE06": 0.16, "DD-r²SCAN": 0.15, "HISS": 0.15, "r²SCAN": 0.09}, {"member": "(-1/-2)", "note": "Its own record has further notes.", "HSE06": 0.13, "DD-r²SCAN": 0.15, "HISS": 0.15, "r²SCAN": 0.08}, {"member": "(-2/-3)", "note": "Its own record has further notes.", "HSE06": 0.12, "DD-r²SCAN": 0.12, "r²SCAN": 0.09}]}, {"quantity": "the classical barrier to capturing an electron, in eV, where the level is in the gap and the curves give one under 2.5", "methods_and_checks": ["DFT, in supercells of 120 to 224 sites, with the screened hybrid HSE06, r²SCAN with 1/ε∞ of exact exchange (DD-r²SCAN), the middle-range hybrid HISS and plain r²SCAN. Each has its own band edges and its own curves, along the line between the two charges' minima. A small v is a vacancy. These missed their lab check: half of 16 in HSE06 were 0.12 to 2.3 eV where the measured activation energy is under 0.09, so a high one doesn't show that the real capture is slow."], "members": [{"member": "(0/-1)", "note": "Its own record has further notes. HSE06's and DD-r²SCAN's rest on an extended curve."}, {"member": "(-1/-2)", "note": "Its own record has further notes. HSE06's, DD-r²SCAN's and HISS's rest on an extended curve."}, {"member": "(-2/-3)", "note": "Its own record has further notes.", "HSE06": 0.05, "DD-r²SCAN": 0.09, "r²SCAN": 0.0}]}]}